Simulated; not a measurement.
{"material": "amorphous Zr₅₀Bi₃₉Nb₁₁ oxide", "nominal_atomic_percent": {"Bi": 13.64, "Nb": 3.85, "O": 65.03, "Zr": 17.48}, "how_its_cells_were_made": "The learned potential PET-MAD-S 1.6 cooled 6 melts of about 103 atoms (starting temperature 4000 to 4500 K) at 89 to 99 K/ps, with its pressure corrected to DFT's, to 45% of their starting temperature, and then to 300 K in a few ps. VASP, in r²SCAN+rVV10 without spin, then relaxed each glass's atoms and volume at 0 K. Springs kept the hot anions from pairing. So fast a quench leaves more disorder than a real glass has, and the composition may really crystallise or unmix.", "cell": "Number 1 of 6. One cell's values scatter about the glass's.", "atoms_in_the_cell": {"Bi": 14, "Nb": 4, "O": 67, "Zr": 18}, "structure": {"method": "A learned potential's quench, last relaxed in r²SCAN+rVV10 by our DFT code.", "cubic_cell_side_angstrom": 11.353, "positions_angstrom": {"Bi": [[1.2, 8.22, 5.55], [6.81, 10.32, 7.82], [5.96, 5.0, 0.3], [10.47, 9.92, 2.5], [10.36, 0.81, 5.62], [0.82, 2.34, 2.13], [6.39, 1.83, 4.12], [10.36, 9.34, 8.25], [1.44, 2.68, 8.63], [2.58, 0.11, 6.52], [7.52, 7.38, 2.03], [1.32, 8.3, 10.65], [10.64, 5.79, 8.5], [10.9, 0.7, 10.59]], "Nb": [[8.34, 2.2, 7.98], [7.51, 9.63, 4.54], [9.94, 4.57, 0.74], [2.24, 10.73, 2.08]], "O": [[6.13, 8.85, 3.17], [6.42, 2.13, 7.76], [4.4, 6.82, 8.84], [6.88, 4.11, 4.55], [5.99, 9.06, 0.71], [5.95, 9.72, 5.57], [9.2, 0.09, 0.28], [8.6, 6.61, 8.12], [3.2, 9.33, 5.74], [8.48, 9.78, 9.3], [0.84, 10.28, 6.71], [2.09, 5.53, 9.54], [7.0, 6.29, 6.27], [8.37, 9.1, 6.3], [6.8, 0.29, 0.72], [5.19, 4.84, 7.46], [6.59, 7.05, 10.41], [0.71, 0.4, 0.91], [10.72, 7.24, 6.75], [1.95, 3.07, 0.39], [3.71, 6.85, 0.3], [2.08, 3.47, 3.66], [0.95, 5.69, 4.61], [2.33, 0.64, 8.7], [4.34, 10.61, 7.79], [6.92, 11.18, 3.48], [3.32, 3.33, 8.08], [1.38, 9.25, 1.26], [8.04, 2.43, 2.75], [9.61, 6.37, 1.55], [2.7, 1.28, 2.17], [10.94, 8.13, 3.52], [10.11, 2.58, 0.59], [3.77, 10.05, 3.08], [9.3, 10.55, 4.26], [8.19, 4.29, 0.28], [6.54, 4.57, 9.57], [1.01, 10.86, 3.5], [1.36, 5.73, 1.91], [8.27, 1.98, 9.83], [8.22, 7.88, 4.04], [8.57, 9.02, 1.33], [2.23, 7.39, 7.35], [4.17, 4.2, 10.67], [3.25, 9.1, 9.66], [5.89, 10.41, 9.87], [1.16, 2.01, 6.62], [9.17, 3.75, 7.67], [11.27, 5.02, 10.92], [3.84, 4.34, 1.81], [3.79, 10.87, 0.54], [10.33, 4.19, 2.62], [10.86, 7.65, 9.51], [2.67, 7.49, 3.79], [1.17, 4.67, 7.27], [0.22, 10.05, 9.99], [9.56, 0.73, 7.64], [6.04, 8.42, 8.12], [6.1, 2.86, 0.53], [4.38, 1.71, 10.25], [9.47, 5.61, 4.63], [10.78, 2.97, 4.88], [4.93, 6.26, 3.65], [4.62, 7.21, 6.06], [5.11, 1.38, 2.42], [8.44, 1.96, 5.52], [3.38, 4.82, 5.45]], "Zr": [[5.47, 10.67, 2.0], [2.37, 5.11, 0.1], [7.67, 10.08, 11.12], [5.46, 5.33, 5.4], [7.99, 2.01, 0.6], [8.94, 3.65, 4.24], [11.01, 6.19, 3.16], [2.92, 5.44, 3.39], [4.02, 8.54, 7.52], [4.86, 8.03, 10.62], [6.57, 6.31, 8.4], [5.15, 3.2, 8.97], [1.2, 3.79, 5.43], [3.93, 11.16, 9.81], [8.82, 7.07, 5.99], [4.05, 2.44, 0.94], [4.4, 8.31, 4.31], [3.08, 5.53, 7.75]]}}, "density": {"method": "The volume that VASP's r²SCAN+rVV10 gave after the learned potential's quench.", "known_error": "It was 4% from the measured density (root mean square) in 45 oxide glasses and dense films.", "g_per_cm3": 6.82}, "thermal_conductivity": {"method": "Calculated by the harmonic theory of Allen and Feldman, in r²SCAN+rVV10 without spin, by our plane-wave PAW DFT code. That relaxed the cell's atoms again at its volume, to 0.003 eV/Å, and found its force constants by perturbation theory, at 500 eV and Γ. They were interpolated to 4×4×4 wavevectors, with the long-ranged forces of the Born charges. A mode's diffusivity sums its couplings to the others by the heat flux, and we gave that sum's delta function a Gaussian's standard deviation of 0.98 meV, which is four spacings of the lower half of the modes. The modes have Bose–Einstein statistics, and the structure is frozen at every temperature. Anharmonicity, the long free paths of sound waves, any electrons' heat and a film's interfaces are left out.", "known_error": "It usually reads low, and it failed its check on films. For about 55 bulk oxide glasses at room temperature, it gave a median 0.8 of the measured value, and 0.65 to 1.1 for eight in ten. About a quarter of those were measured as diffusivities, which we multiplied by our own heat capacities. For 19 oxide and nitride films the median was 0.8 too, but that range was 0.5 to 1.6, and it predicted the changes between one laboratory's films no better than assuming none. In–Zn and In–Ga–Zn oxides read 0.45 to 0.75, and no oxide of Hf or Zr could be checked. Other temperatures are nearly unchecked, and the cold values can be much lower still, as Si₃N₄'s was at 100 K.", "at_300_k_w_per_m_k": 0.765, "along_x_y_and_z_at_300_k_w_per_m_k": [0.788, 0.754, 0.753], "by_temperature_w_per_m_k": {"100 K": 0.374, "150 K": 0.524, "200 K": 0.634, "250 K": 0.711, "300 K": 0.765, "400 K": 0.83, "500 K": 0.866, "600 K": 0.887}}, "dielectric_response": {"method": "Perturbation theory in r²SCAN+rVV10 by our DFT code, on a shifted 2×2×2 mesh, with the ions' part from the harmonic modes at Γ. One soft mode can dominate that part in a cell.", "known_error": "These weren't themselves checked against measurements. In 356 oxide cells both constants were a median 2% above those of a method in VASP, whose static constant erred by about 25% against measured oxides. That one was 1.6 to 1.8 times too high for five of nine films with much La or Zr, and only 0.4 to 0.6 of the four highest measured constants, those of Nb₂O₅, SrTa₂O₆, LaLuO₃ and a bismuth borate.", "electronic_dielectric_constant": 5.06, "static_dielectric_constant": 30.3, "mean_born_charges_e": {"Bi": 4.31, "Nb": 5.68, "O": -2.65, "Zr": 5.26}}, "run_times": ["r²SCAN+rVV10 relaxation, perturbation theory with a field and Allen–Feldman sums in our DFT code (103 atoms): 773 s on 16 vCPUs (AMD EPYC)."]}